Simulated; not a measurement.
{"formula": "Cd2ZrF8", "space_group": "I-42m", "property": "relaxed structure and formation energy", "method": {"name": "r²SCAN", "program": "dft", "known_error": "On oxides and halides in our tests, it missed measured formation enthalpies by 0.07 eV per atom and volumes by 1% on average. Its competing phases and elements may have used any of our builds. Put on one zero, their energies agreed within 0.13 meV per atom in nine of ten, but about one magnetic run in fifty ended in another state."}, "notes": ["A learned potential took the relaxation's first steps, and DFT finished it. No distortion of lower symmetry was looked for, except any that an order of spins or orbitals brings, so the crystal may be unstable against one.", "The hull is built from a list of measured and predicted phases of these elements, in the same method. Most of those were relaxed by a learned potential and then loosely by DFT, which in a few left the potential's cell as it was.", "In our tests the cohesive energies of 22 transition metals missed by 0.4 eV per atom on average, and a compound carries its elements' errors in proportion.", "A label such as F1 counts that element's sites, in the structure's order.", "The formation energy is relative to hcp Cd, ω-Zr (lower in r²SCAN than its usual form) and F₂ molecules.", "Our list of phases has no other structure of this formula, so none was compared.", "The gap of a halide in r²SCAN is typically 25 to 35% too narrow, by our tests."], "structure": {"cell": {"a": 5.142, "c": 11.168}, "sites": [["Cd", "4e", 0, 0, 0.326], ["Zr", "2a", 0, 0, 0], ["F", "8i", 0.18, 0.18, 0.1637], ["F", "8i", 0.2364, 0.2364, 0.444]], "relaxed_in": "r²SCAN", "before_relaxation": {"source": "a calculated one, made by putting other elements into a structure from the Materials Project or the Crystallography Open Database and relaxing it with the learned potential PET-OMat", "space_group": "I-42m", "cell": {"a": 5.239, "c": 11.272}, "sites": [["Cd", "4e", 0, 0, 0.3267], ["Zr", "2a", 0, 0, 0], ["F", "8i", 0.1787, 0.1787, 0.1637], ["F", "8i", 0.2388, 0.2388, 0.444]]}}, "values": {"formation_energy_eV_per_atom": -3.194, "energy_above_hull_meV_per_atom": 15, "cohesive_energy_eV_per_atom": 4.55, "band_gap_eV": 5.44, "gap_is_direct": false, "least_direct_gap_eV": 5.87, "density_g_per_cm3": 5.26, "volume_Å3_per_atom": 13.42, "magnetic_order": "none", "dimensions_of_bonding": 3, "is_polar": false, "nearest_neighbours_Å": {"Zr–F": 2.02, "Cd–F": 2.17}, "neighbours": {"Cd": "6 F (2 at 2.17, 2 at 2.24 and 2 at 2.33 Å) [CdF₆ octahedron, angles 72 to 105°]", "Zr": "8 F (4 at 2.02 and 4 at 2.25 Å) [ZrF₈ triangular dodecahedron]", "F1": "2 Cd at 2.24 and 2.33 Å and 1 Zr at 2.25 Å", "F2": "1 Zr at 2.02 Å and 1 Cd at 2.17 Å (Zr–F–Cd 161°)"}, "shortest_distances_of_other_pairs_Å": {"Cd–Zr": 3.64, "Cd–Cd": 3.89}, "lowest_mixture_of_other_formulas": [{"formula": "Cd5Zr3F22", "space_group": "P2_12_12", "share_of_atoms": 0.909, "formation_energy_eV_per_atom": -3.281, "structure_is_by_analogy": true}, {"formula": "CdF2", "space_group": "Fm-3m", "share_of_atoms": 0.091, "formation_energy_eV_per_atom": -2.495, "structure_is_from": "the Materials Project"}], "energy_above_that_mixture_meV_per_atom": 15}, "notes_on_the_results": {"notes": ["Through its 6 F, Cd shares an edge with 1 Zr, and corners with 4 Cd (Cd–F–Cd 123°) and 4 Zr. Through its 8 F, Zr shares edges with 2 Cd, and corners with 8 Cd.", "No moments survive from a start with parallel spins.", "The band gap is indirect, from the zone-boundary point k = (0.5, 0, 0.5) to Γ. The least direct gap lies at Γ. Here k is in the reciprocal axes of the conventional cell."]}, "run_times": {"relaxation_and_ground_state": ["r²SCAN single point, 2 runs (11 atoms): 19 s (256 k-points) and 24 s (75 k-points, spin-polarised) on 4 vCPUs (Intel Xeon).", "r²SCAN relaxation (11 atoms, 75 k-points, 5 steps): 11 s on 4 vCPUs (Intel Xeon).", "r²SCAN single point with band energies, 3 runs (11 atoms, 75 k-points): from 9 s (bands at 12 k-points) to 19 s (bands at 55 k-points) on 4 vCPUs (Intel Xeon), summing to 41 s.", "Together these used 6.3 vCPU-minutes."]}}